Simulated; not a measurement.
{"material": "amorphous Ca₀.₉La₀.₁O₁.₀₅ on GaN", "family": "amorphous insulators on GaN and silicon carbide", "design": {"channel": "GaN", "host": "Ca", "guest": "La", "share": 0.1, "nitrogen": 0}, "what": "one periodic stack of partly crystallised Ca₀.₉La₀.₁O₁.₀₅ and GaN(0001), with two interfaces", "formula": "Ca50Ga120La6H18N120O68", "method": "Quenched from the melt with the learned potential PET-MAD, and partly relaxed in r²SCAN with the channel's inner planes held. The barriers use this stack's line-up, HSE06 edges for the channel, and dielectric-dependent PBE0 edges for the vibrating glass. The channel is two mirrored halves, whose backs are capped with hydrogen and face each other across a gap.", "check_against_measurements": {"summary": "Barriers for holes were compared with 18 photoemission values from three groups, mostly of simple oxides on GaN. A change of insulator within one group's values was 0.63 eV off, against 1.03 eV for predicting no change, but among the metal oxides alone it was hardly better than predicting no change. Barriers for electrons failed the same check (1.6 eV off, no better than no change), and oxynitrides, the interface's own dipole and the other properties are unchecked.", "properties": {"barrier for holes": {"bar": "missed, with an error in a change of 0.63 eV, where 0.5 was allowed and predicting no change gives 1.03", "least_change_taken_as_resolved": "0.65 eV"}}, "failed": {"barrier for electrons": "an error in a change of 1.63 eV, against a bar of 0.50 and 1.60 for predicting no change"}}, "known_limit": "Against 12 measured cases on GaN and SiC, ten of this method's conduction edges were within about 0.8 eV, as often high as low. MgO's was about 3 eV too low, and that of an oxide of Al and Ti 1.5 eV too high. So a change in the barrier for electrons between insulators was no better than predicting none.", "caveats": ["By our own rule, a cell is partly crystallised if its cations' strongest Bragg peak is over half a perfect crystal's. Glassy ones have 0.15 to 0.4 of it, and some lie between.", "The hybrid's gaps of these glasses can miss those of real films by about 2 eV either way. Silica's is 9.9 eV against a measured 8.9 (Afanas'ev and Stesmans, 2000), and MgO's barriers on GaN are 2.3 eV for holes and 0.1 for electrons, against a measured 1.2 and 2.8 (Supardan and colleagues, 2019)."], "caution": "Some of these results are doubtful; see the notes after them.", "quench_ps": 13.8, "partly_crystallised": true, "strongest_bragg_peak_of_the_cations": 0.774, "barriers_ev": {"electrons": -0.052, "holes": 1.608}, "r2scan_gap_at_one_k_point_ev": 2.23, "largest_force_left_ev_angstrom": 0.091, "structure_from_learned_potential": {"lattice_angstrom": [[9.567, 5.524, 0.0], [-9.567, 5.524, 0.0], [0.0, 0.0, 54.863]], "sites_fractional": [["Ga", 0.0055, 0.5113, 0.5139], ["Ga", 0.1648, 0.8373, 0.513], ["Ga", 0.0013, 0.9983, 0.503], ["Ga", 0.1505, 0.3215, 0.5111], ["Ga", 0.3386, 0.6567, 0.5124], ["Ga", 0.3381, 0.1727, 0.5133], ["Ga", 0.5018, 0.4966, 0.5116], ["Ga", 0.6689, 0.8392, 0.5124], ["Ga", 0.4874, 0.9917, 0.5136], ["Ga", 0.6735, 0.3342, 0.5124], ["Ga", 0.8268, 0.6668, 0.5122], ["Ga", 0.8261, 0.1683, 0.5121], ["N", 0.1751, 0.6726, 0.5012], ["N", 0.3288, 0.0028, 0.5004], ["N", 0.1692, 0.1659, 0.499], ["N", 0.3272, 0.486, 0.5], ["N", 0.4992, 0.831, 0.5006], ["N", 0.5053, 0.333, 0.4999], ["N", 0.6622, 0.6694, 0.4998], ["N", 0.8356, 0.0042, 0.4995], ["N", 0.6571, 0.1588, 0.5002], ["N", 0.8375, 0.5059, 0.5003], ["N", 0.9967, 0.8288, 0.4989], ["N", 0.993, 0.3372, 0.5003], ["Ga", 0.1679, 0.6672, 0.4651], ["Ga", 0.3331, 0.0006, 0.4649], ["Ga", 0.1703, 0.1694, 0.4632], ["Ga", 0.3331, 0.4986, 0.4644], ["Ga", 0.4994, 0.8333, 0.4648], ["Ga", 0.5012, 0.3332, 0.4645], ["Ga", 0.666, 0.667, 0.4644], ["Ga", 0.8308, 0.0005, 0.4633], ["Ga", 0.6643, 0.1654, 0.4647], ["Ga", 0.8341, 0.5004, 0.4648], ["Ga", 0.9998, 0.8297, 0.4632], ["Ga", 0.9987, 0.3346, 0.4646], ["N", 0.0, 0.5, 0.4524], ["N", 0.1667, 0.8333, 0.4524], ["N", 0.0, 0.0, 0.4524], ["N", 0.1667, 0.3333, 0.4524], ["N", 0.3333, 0.6667, 0.4524], ["N", 0.3333, 0.1667, 0.4524], ["N", 0.5, 0.5, 0.4524], ["N", 0.6667, 0.8333, 0.4524], ["N", 0.5, 0.0, 0.4524], ["N", 0.6667, 0.3333, 0.4524], ["N", 0.8333, 0.6667, 0.4524], ["N", 0.8333, 0.1667, 0.4524], ["Ga", 0.0, 0.5, 0.4167], ["Ga", 0.1667, 0.8333, 0.4167], ["Ga", 0.0, 0.0, 0.4167], ["Ga", 0.1667, 0.3333, 0.4167], ["Ga", 0.3333, 0.6667, 0.4167], ["Ga", 0.3333, 0.1667, 0.4167], ["Ga", 0.5, 0.5, 0.4167], ["Ga", 0.6667, 0.8333, 0.4167], ["Ga", 0.5, 0.0, 0.4167], ["Ga", 0.6667, 0.3333, 0.4167], ["Ga", 0.8333, 0.6667, 0.4167], ["Ga", 0.8333, 0.1667, 0.4167], ["N", 0.1667, 0.6667, 0.4051], ["N", 0.3333, 1.0, 0.4051], ["N", 0.1667, 0.1667, 0.4051], ["N", 0.3333, 0.5, 0.4051], ["N", 0.5, 0.8333, 0.4051], ["N", 0.5, 0.3333, 0.4051], ["N", 0.6667, 0.6667, 0.4051], ["N", 0.8333, 1.0, 0.4051], ["N", 0.6667, 0.1667, 0.4051], ["N", 0.8333, 0.5, 0.4051], ["N", 0.0, 0.8333, 0.4051], ["N", 1.0, 0.3333, 0.4051], ["Ga", 0.1667, 0.6667, 0.3694], ["Ga", 0.3333, 1.0, 0.3694], ["Ga", 0.1667, 0.1667, 0.3694], ["Ga", 0.3333, 0.5, 0.3694], ["Ga", 0.5, 0.8333, 0.3694], ["Ga", 0.5, 0.3333, 0.3694], ["Ga", 0.6667, 0.6667, 0.3694], ["Ga", 0.8333, 1.0, 0.3694], ["Ga", 0.6667, 0.1667, 0.3694], ["Ga", 0.8333, 0.5, 0.3694], ["Ga", 0.0, 0.8333, 0.3694], ["Ga", 1.0, 0.3333, 0.3694], ["N", 0.0, 0.5, 0.3577], ["N", 0.1667, 0.8333, 0.3577], ["N", 0.0, 0.0, 0.3577], ["N", 0.1667, 0.3333, 0.3577], ["N", 0.3333, 0.6667, 0.3577], ["N", 0.3333, 0.1667, 0.3577], ["N", 0.5, 0.5, 0.3577], ["N", 0.6667, 0.8333, 0.3577], ["N", 0.5, 0.0, 0.3577], ["N", 0.6667, 0.3333, 0.3577], ["N", 0.8333, 0.6667, 0.3577], ["N", 0.8333, 0.1667, 0.3577], ["Ga", 0.0, 0.5, 0.3221], ["Ga", 0.1667, 0.8333, 0.3221], ["Ga", 0.0, 0.0, 0.3221], ["Ga", 0.1667, 0.3333, 0.3221], ["Ga", 0.3333, 0.6667, 0.3221], ["Ga", 0.3333, 0.1667, 0.3221], ["Ga", 0.5, 0.5, 0.3221], ["Ga", 0.6667, 0.8333, 0.3221], ["Ga", 0.5, 0.0, 0.3221], ["Ga", 0.6667, 0.3333, 0.3221], ["Ga", 0.8333, 0.6667, 0.3221], ["Ga", 0.8333, 0.1667, 0.3221], ["N", 0.1667, 0.6667, 0.3104], ["N", 0.3333, 1.0, 0.3104], ["N", 0.1667, 0.1667, 0.3104], ["N", 0.3333, 0.5, 0.3104], ["N", 0.5, 0.8333, 0.3104], ["N", 0.5, 0.3333, 0.3104], ["N", 0.6667, 0.6667, 0.3104], ["N", 0.8333, 1.0, 0.3104], ["N", 0.6667, 0.1667, 0.3104], ["N", 0.8333, 0.5, 0.3104], ["N", 0.0, 0.8333, 0.3104], ["N", 1.0, 0.3333, 0.3104], ["H", 0.3333, 1.0, 0.2918], ["H", 0.1667, 0.1667, 0.2918], ["H", 0.3333, 0.5, 0.2918], ["H", 0.5, 0.8333, 0.2918], ["H", 0.6667, 0.6667, 0.2918], ["H", 0.6667, 0.1667, 0.2918], ["H", 0.8333, 0.5, 0.2918], ["H", 0.0, 0.8333, 0.2918], ["H", 1.0, 0.3333, 0.2918], ["Ga", 0.9941, 0.4853, 0.9995], ["Ga", 0.1698, 0.8301, 0.9964], ["Ga", 0.9942, 0.0108, 0.9989], ["Ga", 0.1896, 0.3404, 0.9994], ["Ga", 0.329, 0.6715, 0.9992], ["Ga", 0.3241, 0.152, 0.9983], ["Ga", 0.4994, 0.5003, 0.0053], ["Ga", 0.6577, 0.8197, 0.9995], ["Ga", 0.5174, 0.0087, 0.9987], ["Ga", 0.6612, 0.3453, 0.9974], ["Ga", 0.8444, 0.6752, 0.9958], ["Ga", 0.8376, 0.1697, 0.0059], ["N", 0.157, 0.6603, 0.0111], ["N", 0.3405, 0.9944, 0.0104], ["N", 0.1673, 0.1662, 0.0119], ["N", 0.3395, 0.5119, 0.0131], ["N", 0.4996, 0.8349, 0.0116], ["N", 0.4902, 0.3269, 0.0114], ["N", 0.6734, 0.662, 0.012], ["N", 0.8223, 0.994, 0.0122], ["N", 0.6744, 0.1821, 0.0114], ["N", 0.8336, 0.5028, 0.0101], ["N", 0.0066, 0.8441, 0.0095], ["N", 0.0124, 0.3294, 0.0125], ["Ga", 0.1653, 0.6667, 0.0465], ["Ga", 0.3335, 0.9981, 0.0462], ["Ga", 0.1668, 0.1664, 0.047], ["Ga", 0.3329, 0.5018, 0.0483], ["Ga", 0.4996, 0.8335, 0.0468], ["Ga", 0.4985, 0.3305, 0.0474], ["Ga", 0.6697, 0.6674, 0.0476], ["Ga", 0.8324, 0.9976, 0.0479], ["Ga", 0.6655, 0.1685, 0.0475], ["Ga", 0.8332, 0.5011, 0.046], ["Ga", 0.0017, 0.8347, 0.0457], ["Ga", 0.0034, 0.3349, 0.048], ["N", 0.0, 0.5, 0.059], ["N", 0.1667, 0.8333, 0.059], ["N", 0.0, 0.0, 0.059], ["N", 0.1667, 0.3333, 0.059], ["N", 0.3333, 0.6667, 0.059], ["N", 0.3333, 0.1667, 0.059], ["N", 0.5, 0.5, 0.059], ["N", 0.6667, 0.8333, 0.059], ["N", 0.5, 0.0, 0.059], ["N", 0.6667, 0.3333, 0.059], ["N", 0.8333, 0.6667, 0.059], ["N", 0.8333, 0.1667, 0.059], ["Ga", 0.0, 0.5, 0.0947], ["Ga", 0.1667, 0.8333, 0.0947], ["Ga", 0.0, 0.0, 0.0947], ["Ga", 0.1667, 0.3333, 0.0947], ["Ga", 0.3333, 0.6667, 0.0947], ["Ga", 0.3333, 0.1667, 0.0947], ["Ga", 0.5, 0.5, 0.0947], ["Ga", 0.6667, 0.8333, 0.0947], ["Ga", 0.5, 0.0, 0.0947], ["Ga", 0.6667, 0.3333, 0.0947], ["Ga", 0.8333, 0.6667, 0.0947], ["Ga", 0.8333, 0.1667, 0.0947], ["N", 0.1667, 0.6667, 0.1063], ["N", 0.3333, 1.0, 0.1063], ["N", 0.1667, 0.1667, 0.1063], ["N", 0.3333, 0.5, 0.1063], ["N", 0.5, 0.8333, 0.1063], ["N", 0.5, 0.3333, 0.1063], ["N", 0.6667, 0.6667, 0.1063], ["N", 0.8333, 1.0, 0.1063], ["N", 0.6667, 0.1667, 0.1063], ["N", 0.8333, 0.5, 0.1063], ["N", 0.0, 0.8333, 0.1063], ["N", 1.0, 0.3333, 0.1063], ["Ga", 0.1667, 0.6667, 0.142], ["Ga", 0.3333, 1.0, 0.142], ["Ga", 0.1667, 0.1667, 0.142], ["Ga", 0.3333, 0.5, 0.142], ["Ga", 0.5, 0.8333, 0.142], ["Ga", 0.5, 0.3333, 0.142], ["Ga", 0.6667, 0.6667, 0.142], ["Ga", 0.8333, 1.0, 0.142], ["Ga", 0.6667, 0.1667, 0.142], ["Ga", 0.8333, 0.5, 0.142], ["Ga", 0.0, 0.8333, 0.142], ["Ga", 1.0, 0.3333, 0.142], ["N", 0.0, 0.5, 0.1537], ["N", 0.1667, 0.8333, 0.1537], ["N", 0.0, 0.0, 0.1537], ["N", 0.1667, 0.3333, 0.1537], ["N", 0.3333, 0.6667, 0.1537], ["N", 0.3333, 0.1667, 0.1537], ["N", 0.5, 0.5, 0.1537], ["N", 0.6667, 0.8333, 0.1537], ["N", 0.5, 0.0, 0.1537], ["N", 0.6667, 0.3333, 0.1537], ["N", 0.8333, 0.6667, 0.1537], ["N", 0.8333, 0.1667, 0.1537], ["Ga", 0.0, 0.5, 0.1894], ["Ga", 0.1667, 0.8333, 0.1894], ["Ga", 0.0, 0.0, 0.1894], ["Ga", 0.1667, 0.3333, 0.1894], ["Ga", 0.3333, 0.6667, 0.1894], ["Ga", 0.3333, 0.1667, 0.1894], ["Ga", 0.5, 0.5, 0.1894], ["Ga", 0.6667, 0.8333, 0.1894], ["Ga", 0.5, 0.0, 0.1894], ["Ga", 0.6667, 0.3333, 0.1894], ["Ga", 0.8333, 0.6667, 0.1894], ["Ga", 0.8333, 0.1667, 0.1894], ["N", 0.1667, 0.6667, 0.201], ["N", 0.3333, 1.0, 0.201], ["N", 0.1667, 0.1667, 0.201], ["N", 0.3333, 0.5, 0.201], ["N", 0.5, 0.8333, 0.201], ["N", 0.5, 0.3333, 0.201], ["N", 0.6667, 0.6667, 0.201], ["N", 0.8333, 1.0, 0.201], ["N", 0.6667, 0.1667, 0.201], ["N", 0.8333, 0.5, 0.201], ["N", 0.0, 0.8333, 0.201], ["N", 1.0, 0.3333, 0.201], ["H", 0.3333, 1.0, 0.2196], ["H", 0.1667, 0.1667, 0.2196], ["H", 0.3333, 0.5, 0.2196], ["H", 0.5, 0.8333, 0.2196], ["H", 0.6667, 0.6667, 0.2196], ["H", 0.6667, 0.1667, 0.2196], ["H", 0.8333, 0.5, 0.2196], ["H", 0.0, 0.8333, 0.2196], ["H", 1.0, 0.3333, 0.2196], ["O", 0.3427, 0.2003, 0.5468], ["Ca", 0.807, 0.4347, 0.6716], ["O", 0.8442, 0.4566, 0.5999], ["Ca", 0.9587, 0.6807, 0.5689], ["O", 0.8555, 0.4618, 0.9217], ["O", 0.275, 0.3769, 0.9688], ["Ca", 0.9251, 0.0578, 0.56], ["Ca", 0.7221, 0.9602, 0.9464], ["O", 0.147, 0.7537, 0.7355], ["Ca", 0.4051, 0.9062, 0.6202], ["Ca", 0.5021, 0.4558, 0.6713], ["O", 0.5044, 0.5094, 0.9184], ["Ca", 0.8327, 0.7865, 0.6703], ["Ca", 0.0583, 0.9002, 0.6193], ["O", 0.8621, 0.1718, 0.9237], ["Ca", 0.7289, 0.8991, 0.6208], ["O", 0.3936, 0.5707, 0.6921], ["Ca", 0.3178, 0.6977, 0.7221], ["Ca", 0.9342, 0.9955, 0.721], ["Ca", 0.623, 0.3784, 0.7241], ["O", 0.7116, 0.3417, 0.5448], ["La", 0.8107, 0.9633, 0.8438], ["O", 0.1731, 0.3522, 0.7962], ["Ca", 0.9294, 0.3022, 0.7222], ["O", 0.8615, 0.9908, 0.8027], ["Ca", 0.6344, 0.991, 0.7205], ["O", 0.9658, 0.0488, 0.9669], ["O", 0.9511, 0.0066, 0.6448], ["O", 0.436, 0.952, 0.5463], ["Ca", 0.0713, 0.2785, 0.9464], ["O", 0.0349, 0.5447, 0.5474], ["Ca", 0.2676, 0.3205, 0.7216], ["La", 0.0639, 0.5673, 0.6218], ["Ca", 0.7114, 0.227, 0.6205], ["O", 0.1829, 0.2014, 0.9179], ["O", 0.3837, 0.2152, 0.6975], ["O", 0.9556, 0.3492, 0.6474], ["O", 0.6145, 0.3402, 0.6471], ["O", 0.6276, 0.3635, 0.9645], ["O", 0.352, 0.6162, 0.5453], ["La", 0.6384, 0.6873, 0.5688], ["O", 0.6171, 0.6735, 0.6461], ["O", 0.5787, 0.8163, 0.8535], ["O", 0.8759, 0.7021, 0.9631], ["O", 0.8277, 0.8838, 0.8828], ["Ca", 0.2305, 0.9875, 0.7246], ["Ca", 0.3919, 0.228, 0.6222], ["Ca", 0.0177, 0.1516, 0.774], ["O", 0.2818, 0.3333, 0.6476], ["Ca", 0.9414, 0.3625, 0.8981], ["O", 0.6295, 0.7654, 0.9681], ["Ca", 0.1392, 0.3034, 0.8352], ["O", 0.1719, 0.4695, 0.7402], ["Ca", 0.4088, 0.5815, 0.6205], ["O", 0.1741, 0.7893, 0.5981], ["O", 0.5015, 0.1268, 0.5972], ["O", 0.508, 0.6663, 0.7962], ["O", 0.5254, 0.8219, 0.9229], ["O", 0.101, 0.2618, 0.5435], ["O", 0.5023, 0.4571, 0.5983], ["O", 0.7246, 0.2198, 0.6954], ["Ca", 0.0523, 0.5599, 0.7567], ["Ca", 0.0757, 0.941, 0.9511], ["O", 0.1857, 0.4516, 0.6008], ["O", 0.2875, 0.1038, 0.9663], ["Ca", 0.0738, 0.5885, 0.9445], ["O", 0.9576, 0.6647, 0.6498], ["O", 0.2817, 0.6805, 0.6466], ["O", 0.4007, 0.8982, 0.6951], ["O", 0.8616, 0.4647, 0.7349], ["Ca", 0.6003, 0.6635, 0.7207], ["Ca", 0.7247, 0.5484, 0.9373], ["Ca", 0.619, 0.0065, 0.5686], ["O", 0.3062, 0.6755, 0.9664], ["Ca", 0.3918, 0.8823, 0.9472], ["O", 0.1406, 0.1132, 0.7422], ["O", 0.057, 0.2335, 0.6933], ["O", 0.8433, 0.1174, 0.5965], ["Ca", 0.9732, 0.0905, 0.898], ["O", 0.8099, 0.1511, 0.5451], ["La", 0.4119, 0.6614, 0.8308], ["Ca", 0.357, 0.4949, 0.7701], ["O", 0.6192, 0.0145, 0.6447], ["La", 0.0607, 0.2232, 0.619], ["Ca", 0.4413, 0.6202, 0.9466], ["La", 0.2947, 0.398, 0.5644], ["O", 0.171, 0.8157, 0.9624], ["Ca", 0.5064, 0.789, 0.6703], ["O", 0.8352, 0.768, 0.5987], ["Ca", 0.5005, 0.1164, 0.6745], ["Ca", 0.2905, 0.4132, 0.8973], ["Ca", 0.1875, 0.4383, 0.6707], ["O", 0.5144, 0.4871, 0.5452], ["O", 0.8401, 0.1037, 0.7435], ["O", 0.1724, 0.117, 0.5989], ["Ca", 0.1872, 0.8156, 0.6708], ["O", 0.7278, 0.9025, 0.6922], ["O", 0.9613, 0.4052, 0.9687], ["O", 0.2816, 0.0095, 0.6473], ["Ca", 0.5536, 0.3276, 0.5678], ["O", 0.4797, 0.4508, 0.7406], ["O", 0.5218, 0.7898, 0.7416], ["Ca", 0.6027, 0.7505, 0.8922], ["O", 0.3072, 0.4729, 0.8563], ["O", 0.6966, 0.8762, 0.5458], ["O", 0.0536, 0.8964, 0.695], ["Ca", 0.7213, 0.5575, 0.6208], ["O", 0.1395, 0.8434, 0.546], ["O", 0.5244, 0.8, 0.5981], ["O", 0.7152, 0.5562, 0.6949], ["O", 0.8136, 0.6918, 0.5447], ["O", 0.5863, 0.038, 0.9665], ["O", 0.1443, 0.4651, 0.9175], ["Ca", 0.6964, 0.8377, 0.772], ["Ca", 0.2879, 0.0179, 0.5699], ["Ca", 0.3797, 0.2904, 0.9442], ["O", 0.9658, 0.1883, 0.8624], ["Ca", 0.8888, 0.3481, 0.5654], ["O", 0.8085, 0.7854, 0.7412], ["Ca", 0.92, 0.6897, 0.7226], ["Ca", 0.7588, 0.2758, 0.9477], ["Ca", 0.1708, 0.1159, 0.6722], ["Ca", 0.2562, 0.7281, 0.5612], ["Ca", 0.8332, 0.1189, 0.6704]]}, "structure_after_r2scan": {"lattice_angstrom": [[9.567, 5.524, 0.0], [-9.567, 5.524, 0.0], [0.0, 0.0, 54.863]], "sites_fractional": [["Ga", 0.0049, 0.5104, 0.5137], ["Ga", 0.1637, 0.8362, 0.5129], ["Ga", 0.0013, 0.9977, 0.5031], ["Ga", 0.1497, 0.3206, 0.5109], ["Ga", 0.3383, 0.656, 0.5124], ["Ga", 0.337, 0.1719, 0.5131], ["Ga", 0.5004, 0.4953, 0.5115], ["Ga", 0.6681, 0.8388, 0.5121], ["Ga", 0.4861, 0.9909, 0.5134], ["Ga", 0.6727, 0.3334, 0.5124], ["Ga", 0.8258, 0.6659, 0.5121], ["Ga", 0.8253, 0.1674, 0.512], ["N", 0.1748, 0.6718, 0.5012], ["N", 0.3279, 0.0021, 0.5003], ["N", 0.1687, 0.1656, 0.4989], ["N", 0.3263, 0.4854, 0.5], ["N", 0.4983, 0.8304, 0.5005], ["N", 0.5048, 0.3325, 0.4999], ["N", 0.6612, 0.6687, 0.4998], ["N", 0.8353, 0.0037, 0.4995], ["N", 0.6563, 0.1582, 0.5002], ["N", 0.8367, 0.5049, 0.5003], ["N", 0.9957, 0.828, 0.4989], ["N", 0.9924, 0.3365, 0.5002], ["Ga", 0.168, 0.6672, 0.4652], ["Ga", 0.3331, 0.0006, 0.4648], ["Ga", 0.1703, 0.1694, 0.4632], ["Ga", 0.3329, 0.4985, 0.4644], ["Ga", 0.4993, 0.8333, 0.4648], ["Ga", 0.5012, 0.3331, 0.4645], ["Ga", 0.6658, 0.6669, 0.4644], ["Ga", 0.8309, 0.0006, 0.4634], ["Ga", 0.664, 0.1653, 0.4648], ["Ga", 0.834, 0.5003, 0.4648], ["Ga", 0.9997, 0.8296, 0.4632], ["Ga", 0.9985, 0.3346, 0.4646], ["N", 0.0, 0.5, 0.4524], ["N", 0.1667, 0.8333, 0.4524], ["N", 0.0, 0.0, 0.4524], ["N", 0.1667, 0.3333, 0.4524], ["N", 0.3333, 0.6667, 0.4524], ["N", 0.3333, 0.1667, 0.4524], ["N", 0.5, 0.5, 0.4524], ["N", 0.6667, 0.8333, 0.4524], ["N", 0.5, 0.0, 0.4524], ["N", 0.6667, 0.3333, 0.4524], ["N", 0.8333, 0.6667, 0.4524], ["N", 0.8333, 0.1667, 0.4524], ["Ga", 0.0, 0.5, 0.4167], ["Ga", 0.1667, 0.8333, 0.4167], ["Ga", 0.0, 0.0, 0.4167], ["Ga", 0.1667, 0.3333, 0.4167], ["Ga", 0.3333, 0.6667, 0.4167], ["Ga", 0.3333, 0.1667, 0.4167], ["Ga", 0.5, 0.5, 0.4167], ["Ga", 0.6667, 0.8333, 0.4167], ["Ga", 0.5, 0.0, 0.4167], ["Ga", 0.6667, 0.3333, 0.4167], ["Ga", 0.8333, 0.6667, 0.4167], ["Ga", 0.8333, 0.1667, 0.4167], ["N", 0.1667, 0.6667, 0.4051], ["N", 0.3333, 1.0, 0.4051], ["N", 0.1667, 0.1667, 0.4051], ["N", 0.3333, 0.5, 0.4051], ["N", 0.5, 0.8333, 0.4051], ["N", 0.5, 0.3333, 0.4051], ["N", 0.6667, 0.6667, 0.4051], ["N", 0.8333, 1.0, 0.4051], ["N", 0.6667, 0.1667, 0.4051], ["N", 0.8333, 0.5, 0.4051], ["N", 0.0, 0.8333, 0.4051], ["N", 1.0, 0.3333, 0.4051], ["Ga", 0.1667, 0.6667, 0.3694], ["Ga", 0.3333, 1.0, 0.3694], ["Ga", 0.1667, 0.1667, 0.3694], ["Ga", 0.3333, 0.5, 0.3694], ["Ga", 0.5, 0.8333, 0.3694], ["Ga", 0.5, 0.3333, 0.3694], ["Ga", 0.6667, 0.6667, 0.3694], ["Ga", 0.8333, 1.0, 0.3694], ["Ga", 0.6667, 0.1667, 0.3694], ["Ga", 0.8333, 0.5, 0.3694], ["Ga", 0.0, 0.8333, 0.3694], ["Ga", 1.0, 0.3333, 0.3694], ["N", 0.0, 0.5, 0.3577], ["N", 0.1667, 0.8333, 0.3577], ["N", 0.0, 0.0, 0.3577], ["N", 0.1667, 0.3333, 0.3577], ["N", 0.3333, 0.6667, 0.3577], ["N", 0.3333, 0.1667, 0.3577], ["N", 0.5, 0.5, 0.3577], ["N", 0.6667, 0.8333, 0.3577], ["N", 0.5, 0.0, 0.3577], ["N", 0.6667, 0.3333, 0.3577], ["N", 0.8333, 0.6667, 0.3577], ["N", 0.8333, 0.1667, 0.3577], ["Ga", 0.0, 0.5, 0.3221], ["Ga", 0.1667, 0.8333, 0.3221], ["Ga", 0.0, 0.0, 0.3221], ["Ga", 0.1667, 0.3333, 0.3221], ["Ga", 0.3333, 0.6667, 0.3221], ["Ga", 0.3333, 0.1667, 0.3221], ["Ga", 0.5, 0.5, 0.3221], ["Ga", 0.6667, 0.8333, 0.3221], ["Ga", 0.5, 0.0, 0.3221], ["Ga", 0.6667, 0.3333, 0.3221], ["Ga", 0.8333, 0.6667, 0.3221], ["Ga", 0.8333, 0.1667, 0.3221], ["N", 0.1667, 0.6667, 0.3104], ["N", 0.3333, 1.0, 0.3104], ["N", 0.1667, 0.1667, 0.3104], ["N", 0.3333, 0.5, 0.3104], ["N", 0.5, 0.8333, 0.3104], ["N", 0.5, 0.3333, 0.3104], ["N", 0.6667, 0.6667, 0.3104], ["N", 0.8333, 1.0, 0.3104], ["N", 0.6667, 0.1667, 0.3104], ["N", 0.8333, 0.5, 0.3104], ["N", 0.0, 0.8333, 0.3104], ["N", 1.0, 0.3333, 0.3104], ["H", 0.3333, 1.0, 0.2918], ["H", 0.1667, 0.1667, 0.2918], ["H", 0.3333, 0.5, 0.2918], ["H", 0.5, 0.8333, 0.2918], ["H", 0.6667, 0.6667, 0.2918], ["H", 0.6667, 0.1667, 0.2918], ["H", 0.8333, 0.5, 0.2918], ["H", 0.0, 0.8333, 0.2918], ["H", 1.0, 0.3333, 0.2918], ["Ga", 0.9934, 0.4851, 0.9999], ["Ga", 0.1679, 0.8345, 0.996], ["Ga", 0.9944, 0.0096, 0.9983], ["Ga", 0.1899, 0.3416, 0.9995], ["Ga", 0.3281, 0.674, 0.9991], ["Ga", 0.3298, 0.1568, 0.9987], ["Ga", 0.5002, 0.5024, 0.0054], ["Ga", 0.6583, 0.819, 0.9989], ["Ga", 0.5181, 0.0096, 0.9989], ["Ga", 0.661, 0.3464, 0.9977], ["Ga", 0.8451, 0.671, 0.9968], ["Ga", 0.8372, 0.1699, 0.0056], ["N", 0.1559, 0.6629, 0.0107], ["N", 0.3407, 0.9956, 0.0104], ["N", 0.1686, 0.1667, 0.0114], ["N", 0.3396, 0.5138, 0.013], ["N", 0.5014, 0.8354, 0.0113], ["N", 0.492, 0.3299, 0.0118], ["N", 0.6747, 0.6632, 0.0119], ["N", 0.823, 0.9944, 0.0116], ["N", 0.6742, 0.1826, 0.0115], ["N", 0.8332, 0.5001, 0.011], ["N", 0.0051, 0.8441, 0.0096], ["N", 0.0127, 0.3298, 0.0124], ["Ga", 0.1649, 0.6671, 0.0464], ["Ga", 0.3335, 0.998, 0.0462], ["Ga", 0.1668, 0.1663, 0.0467], ["Ga", 0.3328, 0.5022, 0.0482], ["Ga", 0.4999, 0.8335, 0.0467], ["Ga", 0.4987, 0.3311, 0.0476], ["Ga", 0.6699, 0.6677, 0.0475], ["Ga", 0.8322, 0.9974, 0.0475], ["Ga", 0.6656, 0.1687, 0.0475], ["Ga", 0.833, 0.5005, 0.0464], ["Ga", 0.0015, 0.8349, 0.0457], ["Ga", 0.0034, 0.3348, 0.0479], ["N", 0.0, 0.5, 0.059], ["N", 0.1667, 0.8333, 0.059], ["N", 0.0, 0.0, 0.059], ["N", 0.1667, 0.3333, 0.059], ["N", 0.3333, 0.6667, 0.059], ["N", 0.3333, 0.1667, 0.059], ["N", 0.5, 0.5, 0.059], ["N", 0.6667, 0.8333, 0.059], ["N", 0.5, 0.0, 0.059], ["N", 0.6667, 0.3333, 0.059], ["N", 0.8333, 0.6667, 0.059], ["N", 0.8333, 0.1667, 0.059], ["Ga", 0.0, 0.5, 0.0947], ["Ga", 0.1667, 0.8333, 0.0947], ["Ga", 0.0, 0.0, 0.0947], ["Ga", 0.1667, 0.3333, 0.0947], ["Ga", 0.3333, 0.6667, 0.0947], ["Ga", 0.3333, 0.1667, 0.0947], ["Ga", 0.5, 0.5, 0.0947], ["Ga", 0.6667, 0.8333, 0.0947], ["Ga", 0.5, 0.0, 0.0947], ["Ga", 0.6667, 0.3333, 0.0947], ["Ga", 0.8333, 0.6667, 0.0947], ["Ga", 0.8333, 0.1667, 0.0947], ["N", 0.1667, 0.6667, 0.1063], ["N", 0.3333, 1.0, 0.1063], ["N", 0.1667, 0.1667, 0.1063], ["N", 0.3333, 0.5, 0.1063], ["N", 0.5, 0.8333, 0.1063], ["N", 0.5, 0.3333, 0.1063], ["N", 0.6667, 0.6667, 0.1063], ["N", 0.8333, 1.0, 0.1063], ["N", 0.6667, 0.1667, 0.1063], ["N", 0.8333, 0.5, 0.1063], ["N", 0.0, 0.8333, 0.1063], ["N", 1.0, 0.3333, 0.1063], ["Ga", 0.1667, 0.6667, 0.142], ["Ga", 0.3333, 1.0, 0.142], ["Ga", 0.1667, 0.1667, 0.142], ["Ga", 0.3333, 0.5, 0.142], ["Ga", 0.5, 0.8333, 0.142], ["Ga", 0.5, 0.3333, 0.142], ["Ga", 0.6667, 0.6667, 0.142], ["Ga", 0.8333, 1.0, 0.142], ["Ga", 0.6667, 0.1667, 0.142], ["Ga", 0.8333, 0.5, 0.142], ["Ga", 0.0, 0.8333, 0.142], ["Ga", 1.0, 0.3333, 0.142], ["N", 0.0, 0.5, 0.1537], ["N", 0.1667, 0.8333, 0.1537], ["N", 0.0, 0.0, 0.1537], ["N", 0.1667, 0.3333, 0.1537], ["N", 0.3333, 0.6667, 0.1537], ["N", 0.3333, 0.1667, 0.1537], ["N", 0.5, 0.5, 0.1537], ["N", 0.6667, 0.8333, 0.1537], ["N", 0.5, 0.0, 0.1537], ["N", 0.6667, 0.3333, 0.1537], ["N", 0.8333, 0.6667, 0.1537], ["N", 0.8333, 0.1667, 0.1537], ["Ga", 0.0, 0.5, 0.1894], ["Ga", 0.1667, 0.8333, 0.1894], ["Ga", 0.0, 0.0, 0.1894], ["Ga", 0.1667, 0.3333, 0.1894], ["Ga", 0.3333, 0.6667, 0.1894], ["Ga", 0.3333, 0.1667, 0.1894], ["Ga", 0.5, 0.5, 0.1894], ["Ga", 0.6667, 0.8333, 0.1894], ["Ga", 0.5, 0.0, 0.1894], ["Ga", 0.6667, 0.3333, 0.1894], ["Ga", 0.8333, 0.6667, 0.1894], ["Ga", 0.8333, 0.1667, 0.1894], ["N", 0.1667, 0.6667, 0.201], ["N", 0.3333, 1.0, 0.201], ["N", 0.1667, 0.1667, 0.201], ["N", 0.3333, 0.5, 0.201], ["N", 0.5, 0.8333, 0.201], ["N", 0.5, 0.3333, 0.201], ["N", 0.6667, 0.6667, 0.201], ["N", 0.8333, 1.0, 0.201], ["N", 0.6667, 0.1667, 0.201], ["N", 0.8333, 0.5, 0.201], ["N", 0.0, 0.8333, 0.201], ["N", 1.0, 0.3333, 0.201], ["H", 0.3333, 1.0, 0.2196], ["H", 0.1667, 0.1667, 0.2196], ["H", 0.3333, 0.5, 0.2196], ["H", 0.5, 0.8333, 0.2196], ["H", 0.6667, 0.6667, 0.2196], ["H", 0.6667, 0.1667, 0.2196], ["H", 0.8333, 0.5, 0.2196], ["H", 0.0, 0.8333, 0.2196], ["H", 1.0, 0.3333, 0.2196], ["O", 0.3408, 0.198, 0.5466], ["Ca", 0.8034, 0.4316, 0.6713], ["O", 0.8407, 0.455, 0.5999], ["Ca", 0.9566, 0.6787, 0.5687], ["O", 0.8485, 0.468, 0.9217], ["O", 0.2733, 0.3839, 0.9685], ["Ca", 0.922, 0.0571, 0.56], ["Ca", 0.7205, 0.9632, 0.9462], ["O", 0.1463, 0.7495, 0.7356], ["Ca", 0.4006, 0.9042, 0.62], ["Ca", 0.498, 0.4512, 0.6707], ["O", 0.4999, 0.5162, 0.9176], ["Ca", 0.8318, 0.7836, 0.6703], ["Ca", 0.0535, 0.8967, 0.6191], ["O", 0.86, 0.1785, 0.9247], ["Ca", 0.7251, 0.8959, 0.6207], ["O", 0.3898, 0.5671, 0.691], ["Ca", 0.3107, 0.6926, 0.72], ["Ca", 0.9338, 0.9968, 0.7213], ["Ca", 0.6211, 0.377, 0.7241], ["O", 0.708, 0.3403, 0.5449], ["La", 0.8012, 0.9924, 0.8464], ["O", 0.1853, 0.4142, 0.7942], ["Ca", 0.9202, 0.2951, 0.7224], ["O", 0.9476, 0.0949, 0.812], ["Ca", 0.6249, 0.9853, 0.7191], ["O", 0.9716, 0.0523, 0.9663], ["O", 0.9469, 0.0032, 0.6448], ["O", 0.434, 0.9506, 0.5461], ["Ca", 0.0716, 0.2964, 0.9466], ["O", 0.032, 0.5422, 0.5473], ["Ca", 0.2656, 0.3203, 0.7213], ["La", 0.061, 0.5655, 0.6217], ["Ca", 0.707, 0.2241, 0.6204], ["O", 0.1838, 0.1902, 0.9193], ["O", 0.3788, 0.21, 0.6975], ["O", 0.9524, 0.3472, 0.6477], ["O", 0.6094, 0.3366, 0.647], ["O", 0.6253, 0.3676, 0.9649], ["O", 0.3506, 0.6159, 0.5453], ["La", 0.6358, 0.6861, 0.5682], ["O", 0.6139, 0.6707, 0.6459], ["O", 0.5666, 0.8054, 0.8523], ["O", 0.8796, 0.6701, 0.9644], ["O", 0.8201, 0.9056, 0.8825], ["Ca", 0.2263, 0.9864, 0.7249], ["Ca", 0.3874, 0.2247, 0.6222], ["Ca", 0.0377, 0.1853, 0.7746], ["O", 0.2766, 0.3279, 0.6477], ["Ca", 0.9393, 0.3686, 0.8981], ["O", 0.6323, 0.7626, 0.9671], ["Ca", 0.1043, 0.3005, 0.8318], ["O", 0.1654, 0.4632, 0.7371], ["Ca", 0.4055, 0.5787, 0.6203], ["O", 0.1693, 0.7867, 0.598], ["O", 0.4974, 0.124, 0.5971], ["O", 0.5306, 0.6819, 0.7937], ["O", 0.5229, 0.8311, 0.923], ["O", 0.0998, 0.2606, 0.5434], ["O", 0.498, 0.455, 0.5983], ["O", 0.7194, 0.2139, 0.6955], ["Ca", 0.0592, 0.5535, 0.7577], ["Ca", 0.1168, 0.9976, 0.9477], ["O", 0.1817, 0.4494, 0.601], ["O", 0.315, 0.1261, 0.9661], ["Ca", 0.0414, 0.6084, 0.9475], ["O", 0.9536, 0.6649, 0.6494], ["O", 0.278, 0.6809, 0.6465], ["O", 0.3999, 0.8951, 0.6945], ["O", 0.8625, 0.4611, 0.7356], ["Ca", 0.6, 0.6615, 0.7182], ["Ca", 0.7177, 0.5523, 0.9379], ["Ca", 0.6161, 0.005, 0.5686], ["O", 0.306, 0.6881, 0.9666], ["Ca", 0.3908, 0.8929, 0.9475], ["O", 0.1393, 0.1164, 0.7427], ["O", 0.0495, 0.2246, 0.6934], ["O", 0.8385, 0.1161, 0.5966], ["Ca", 0.9725, 0.1049, 0.8993], ["O", 0.8081, 0.1509, 0.545], ["La", 0.4118, 0.635, 0.8287], ["Ca", 0.3763, 0.5288, 0.7671], ["O", 0.6151, 0.0115, 0.6445], ["La", 0.0566, 0.2197, 0.619], ["Ca", 0.433, 0.6271, 0.9456], ["La", 0.2911, 0.3959, 0.5646], ["O", 0.1719, 0.8373, 0.9619], ["Ca", 0.5025, 0.7861, 0.6692], ["O", 0.8308, 0.7673, 0.5987], ["Ca", 0.4966, 0.1141, 0.6743], ["Ca", 0.2891, 0.4033, 0.8953], ["Ca", 0.181, 0.4315, 0.6708], ["O", 0.5112, 0.4846, 0.545], ["O", 0.828, 0.0915, 0.7447], ["O", 0.1693, 0.1163, 0.5987], ["Ca", 0.1844, 0.8142, 0.6706], ["O", 0.7218, 0.898, 0.6919], ["O", 0.9593, 0.4099, 0.9685], ["O", 0.2786, 0.0075, 0.647], ["Ca", 0.5499, 0.3258, 0.5678], ["O", 0.481, 0.454, 0.7389], ["O", 0.5117, 0.7769, 0.7403], ["Ca", 0.5941, 0.7559, 0.8921], ["O", 0.3, 0.4511, 0.8534], ["O", 0.6944, 0.8759, 0.5456], ["O", 0.0516, 0.895, 0.6953], ["Ca", 0.7181, 0.5564, 0.6207], ["O", 0.1378, 0.8412, 0.5458], ["O", 0.5202, 0.7979, 0.5981], ["O", 0.7141, 0.5532, 0.6946], ["O", 0.8124, 0.6904, 0.5445], ["O", 0.589, 0.0407, 0.9668], ["O", 0.1444, 0.4529, 0.9149], ["Ca", 0.6915, 0.8424, 0.7675], ["Ca", 0.2847, 0.016, 0.5696], ["Ca", 0.3906, 0.3106, 0.9448], ["O", 0.9497, 0.2096, 0.8651], ["Ca", 0.8847, 0.3468, 0.5655], ["O", 0.8046, 0.7843, 0.7397], ["Ca", 0.9192, 0.6853, 0.7235], ["Ca", 0.7544, 0.2795, 0.9479], ["Ca", 0.1664, 0.1115, 0.6722], ["Ca", 0.2542, 0.7266, 0.5612], ["Ca", 0.8293, 0.1142, 0.6701]]}, "definitions": "The barrier for holes is the channel's valence edge less the insulator's, and that for electrons is the insulator's conduction edge less the channel's. By our own rule, the glass's valence edge passes over one filled level for every 20 anions, which in oxides usually puts it 0.2 to 0.7 eV under the highest, and with nitrogen can put it further. Its conduction edge passes over up to as many empty levels that are spread over fewer than ten atoms.", "notes_on_the_results": {"caveats": ["Half or more of this design's stacks partly crystallised, so its mean barriers aren't those of a wholly amorphous insulator."]}, "run_times": ["r²SCAN and HSE06 on the channel's crystal (4 atoms): 11 s on 16 vCPUs (Intel Xeon).", "melt, quench and vibrations of the glass with PET-MAD, 6 runs (115 atoms): 1,669 to 2,412 s each on 4 vCPUs (AMD EPYC).", "r²SCAN relaxation of the glass in the DFT code, 6 runs (115 atoms): 158 to 982 s each on 16 vCPUs (Intel Xeon).", "levels of the glass in the DFT code, once with HSE06 and twice with dielectric-dependent PBE0, 6 runs (115 atoms): 371 to 755 s each on 16 vCPUs (AMD EPYC, Intel Xeon).", "melt and quench of the insulator on the channel with PET-MAD, 10 runs (292 atoms): 923 to 1,870 s each on 16 vCPUs (AMD EPYC, Intel Xeon).", "r²SCAN relaxation of the stack in the DFT code, 10 runs (382 atoms): 639 to 1,690 s each on 16 vCPUs (Intel Xeon)."]}